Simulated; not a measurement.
{"formula": "Ti4Ta4Nb3", "space_group": "C2/m", "property": "Bader charges", "method": {"name": "r²SCAN, with Bader's analysis of the density", "program": "our DFT code", "known_error": "In our tests on over 100 crystals, our DFT code's and VASP's mean charges of an element differed by 0.01 e in the median, and by about 0.3 e at most, in perchlorates, where our DFT code's match a calculation with all the electrons."}, "notes": ["Sites are numbered by element in the order of the structure's list, and are given only where an element's atoms differ by 0.05 e or more.", "A Bader charge is not an oxidation state: in a salt it's usually smaller, and in an alloy it also counts how the atoms share the space.", "Our own script averages the atoms' charges, and gives any maximum of the density on a bond between two like atoms of a non-metal or metalloid to those atoms.", "Electrons between the atoms, as in an electride, count as an atom's unless the density has a maximum there.", "The values leave out spin–orbit coupling."], "caution": "The crystal's structure or ground state is in some doubt; see the notes after the results.", "values": {"mean_charges_e": {"Ti": 0.92, "Ta": -0.6, "Nb": -0.42}, "charges_of_unlike_sites_e": {"Ti1": 0.98, "Ti2": 0.85, "Ta1": -0.64, "Ta2": -0.56, "Nb1": -0.61, "Nb2": -0.32}, "mean_basin_volumes_Å3": {"Ti": 12.2, "Ta": 21.4, "Nb": 20.1}}, "structure": {"cell": {"a": 29.372, "b": 4.644, "c": 2.864, "beta": 93.01}, "sites": [["Ti", "4i", 0.182, 0, 0.4377], ["Ti", "4i", 0.4537, 0, 0.655], ["Ta", "4i", 0.0902, 0, 0.765], ["Ta", "4i", 0.2732, 0, 0.1605], ["Nb", "2a", 0, 0, 0], ["Nb", "4i", 0.3639, 0, 0.9155]], "relaxed_in": "r²SCAN", "starting_structure": "a calculated one from the Alexandria database"}, "ground_state": {"method": "r²SCAN", "program": "our DFT code", "energy_above_hull_meV_per_atom": 43, "magnetic_order": "antiferromagnetic"}, "notes_on_the_results": {"notes": ["The remaining notes are on the crystal's structure and ground state.", "DFT often gives a metal weak moments that the real one lacks, so this one's may not be real."]}, "run_times": {"this_property": ["Our DFT code, r²SCAN single point with Bader charges (22 atoms, 288 k-points, spin-polarised): 3.6 min on 16 vCPUs (AMD EPYC)."]}}